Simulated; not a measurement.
{"formula": "BaRu2As2", "space_group": "I4/mmm", "property": "optical response and colour of a metal", "method": {"name": "r²SCAN", "program": "dft", "known_error": "In our tests on 21 metals, its reflectance near 633 nm missed the measured one by 4 percentage points in the median, but by 19 to 28 in copper, TiN and AuAl₂, and in an earlier test by 38 in VN."}, "notes": ["The spectrum is that of independent particles, without local fields or spin–orbit coupling. The free electrons' damping isn't calculated, but taken as 0.1 eV. The transitions between bands are smeared by 0.1 eV, and their lifetimes, which would smooth peaks and dips, are left out.", "A reflectance is a flat surface's at normal incidence, and the colour is that of its mirror reflection in daylight. They and ε are means over polarisations. The film is free-standing and has that mean ε, and the sunlight is AM1.5G. The sphere is far smaller than the wavelength, and a value for a range is a mean over photon energy. The dip is the lowest clear local minimum from 390 to 750 nm, and its place is only rough.", "The lowest plasmon is taken as the first energy at which ε₁ rises through zero with an ε₂ under 2, or under 5 if that zero is sharp. The strongest peak of energy loss can lie far higher. Over 8 eV ε₁ often grazes zero, so the plasmon can be many eV wide, and another zero could have counted. Its energy hasn't been tested against measurement."], "structure": {"cell": {"a": 4.163, "c": 12.394}, "sites": [["Ba", "2a", 0, 0, 0], ["Ru", "4d", 0, 0.5, 0.25], ["As", "4e", 0, 0, 0.349]], "relaxed_in": "r²SCAN", "starting_structure": "a calculated one from the Materials Project"}, "values": {"unscreened_plasma_energy_of_free_electrons_eV": 2.98, "least_unscreened_plasma_energy_over_polarisations_eV": 2.31, "polarisation_of_plasmon_and_onset": "across c", "lowest_plasmon_eV": 12.7, "interband_onset_eV": null, "reflectance_percent": {"450 nm": 45, "550 nm": 42, "633 nm": 46, "650 nm": 47}, "permittivity_at_633_nm": {"ε1": 2.5, "ε2": 14}, "dip_in_reflectance": {"wavelength_nm": 490, "reflectance_percent": 41}, "interband_ε2": {"0.5 eV": 5.1, "0.75 eV": 12, "1 eV": 18, "1.25 eV": 17, "1.5 eV": 22, "2 eV": 13, "3 eV": 9.8, "5 eV": 7.7}, "colour_CIELAB": {"L*": 71, "a*": 3, "b*": -1, "C*": 3}, "sunlight_absorbed_by_an_opaque_piece_percent": 54, "daylight_through_a_10_nm_film_percent": 33, "width_of_hyperbolic_range_eV": 0.0, "absorption_of_a_small_sphere_in_water_um2_per_um3": {"400 to 700 nm": 18, "700 to 1350 nm": 5.0}, "mean_interband_ε2_from_800_to_2500_nm": 15}, "ground_state": {"method": "r²SCAN", "program": "dft", "energy_above_hull_meV_per_atom": 0, "magnetic_order": "none"}, "notes_on_the_results": {"notes": ["The free electrons' plasma energy is 2.98 eV (3.3 across c and 2.3 along c). The plasmon is given for light polarised across c, where the crystal conducts best. That polarisation's ε₁ first rises through zero at 0.63 eV, but with an ε₂ of 13 that is too damped to count as a plasmon. The lowest zero that is sharp, or has little loss, is the plasmon at 12.70 eV.", "Up to 8 eV, the mean ε₂ of the transitions between bands has local peaks of 22 at 1.5 eV, 15 at 2.7 eV and 7.9 at 5.7 eV. For light polarised across c, the ε₂ of the transitions between bands is already over 1 at 0.3 eV, the lowest energy that is looked at, so no onset is given. A clear window, in which it stays under 1 just above the plasmon, is looked for only where the plasmon lies under 5 eV.", "At 633 nm, by axis, ε is 4.6 + 16i across c and −1.6 + 11i along c.", "Between 0.5 and 5 eV, a small sphere of it in water absorbs with its most prominent peak at 3.90 eV, where its cross-section for each volume is 34 μm² per μm³ and ε is 0.05 + 7.5i for the polarisation that absorbs most. By 5 eV that cross-section has risen further, to 47. The sphere's plasmon needs ε₁ near −3.5 and a small ε₂.", "From 6.22 eV to 7.57 eV, ε₁ is negative for one polarisation and positive for another, and that is the widest of several such stretches. But to count as hyperbolic it has to be larger in size than ε₂ in both, and no such range is 0.05 eV wide. Within that stretch it comes nearest at 7.24 eV, where ε is 2.4 + 4.9i across c and −1.3 + 5.3i along c."]}, "run_times": {"this_property": ["r²SCAN single point with independent-particle optics (5 atoms, 576 k-points, 47 empty bands): 3.0 min on 4 vCPUs (Intel Xeon)."]}}